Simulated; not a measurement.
{"formula": "SrNiP", "space_group": "P6_3/mmc", "property": "orbital make-up of the electronic states", "method": {"name": "r²SCAN, with Löwdin's projections of the states", "program": "our DFT code", "known_error": "In our tests on 61 crystals, our DFT code and VASP agreed within 0.05 eV on a centre and 1 point on a share nine times in ten, but another choice of orbitals often changes a share by 10 to 60% of itself, and typically moves a centre by 0.1 eV, or by 0.3 for an early metal's d and 0.7 for a metal's p."}, "notes": ["Our DFT code projects the states on free atoms' orbitals, made orthogonal by Löwdin's method, and our own script averages over energy, so counts and shares are approximate.", "A shell's centre is the mean energy of the middle 80% of its filled states, over all its element's atoms, and its marks are the means around their 10% and 90% points. Its count includes its share of the bonds, so a formally empty shell has one too.", "Energies are from the Fermi level, and states are counted down to −12 eV, or −17 for P 3p. A shell may have gaps between its marks, so its centre is a mean and needn't be a level. Weight in a distant band can pull a mark far out, and the centre too.", "Densities of states are of both spins, and are converged to about 5%, except beside narrow peaks and in dips. Those at the Fermi level are averaged over about 0.1 eV, so beside a steep edge they take in its tail.", "The rest of the states lies in shells that aren't named, such as most elements' outer s, or in no orbital, as between the atoms. Most metals' empty p shells aren't projected on, so their neighbours' counts and shares take in part of that weight.", "The empty d shell of Sr is projected on for the shares, and not for the counts.", "The d shell of Sr is wide enough to take in part of the neighbours' states, so its weight at the Fermi level can be too high."], "caution": "The crystal's structure or ground state is in some doubt; see the notes after the results.", "values": {"filled_shells": {"Ni 3d": {"electrons_per_atom": 9.0, "centre_eV": -1.6, "lower_mark_eV": -3.4, "upper_mark_eV": -0.5}, "P 3p": {"electrons_per_atom": 4.4, "centre_eV": -3.11, "lower_mark_eV": -4.7, "upper_mark_eV": -0.5}}, "states_at_the_fermi_level_per_eV_per_atom": 0.68, "mean_states_per_eV_per_atom_in_ranges_from_the_fermi_level": {"−1.5 to 0 eV": 1.33, "−0.3 to 0 eV": 1.08, "0 to 0.3 eV": 0.37, "0 to 1.5 eV": 0.35}, "shares_at_the_fermi_level_percent": {"Ni 3d": 55, "P 3p": 27, "Sr 4d": 12, "the rest": 5}, "states_at_the_fermi_level_per_eV_per_atom_of_its_element": {"Sr 4d": 0.25, "Ni 3d": 1.12, "P 3p": 0.56}}, "structure": {"cell": {"a": 3.899, "c": 9.037}, "sites": [["Sr", "2a", 0, 0, 0], ["Ni", "2c", "1/3", "2/3", 0.25], ["P", "2d", "1/3", "2/3", 0.75]], "relaxed_in": "r²SCAN", "starting_structure": "a calculated one from the Alexandria database"}, "ground_state": {"method": "r²SCAN", "program": "our DFT code", "energy_above_hull_meV_per_atom": 53, "magnetic_order": "none"}, "notes_on_the_results": {"notes": ["Within 1.5 eV of the Fermi level the density of states, per eV and atom and averaged over about 0.1 eV, is highest (4.74) at the lower end of that range. Within 1.5 eV of the Fermi level it is lowest (0.23) at +0.45 eV.", "The remaining notes are on the crystal's structure and ground state.", "The crystal lies 53 meV per atom above another structure of this formula, one built by analogy with a form of BaPdP, in space group Cmce."]}, "run_times": {"this_property": ["Our DFT code, r²SCAN single point with density of states, 2 runs (6 atoms, 484 k-points, 2,888-point k-mesh for the density of states): 33 to 34 s each on 4 vCPUs (Intel Xeon).", "Of these, the runs added for the analysis of the shells (methods run: r²SCAN) used 2.2 vCPU-minutes.", "Of these, the runs added for the analysis of the Fermi level (methods run: r²SCAN) used 2.3 vCPU-minutes.", "A calculation may also rest on runs that weren't added for it."]}}